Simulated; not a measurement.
{"formula": "Ca3SeS2", "space_group": "P-3m1", "property": "large polarons", "method": {"name": "r²SCAN, by Fröhlich's model and Feynman's solution of it, from the band masses, the Born charges and the vibrations at Γ", "program": "dft", "known_error": "In our tests on six simple semiconductors and halides, the electrons' coupling lay within 20% of the value that follows from measurements in five (listed by Devreese, arXiv:cond-mat/0004497) and was half of it in CuCl (whose measured phonon we took from memory), and holes, edges of d or f bands and compounds of Pb, Bi or Po weren't tested."}, "notes": ["Spin–orbit coupling is left out. Where an edge is made of the levels of Se, other than s levels, it can change that carrier's mass severalfold, and the other values change with the mass.", "Masses are in electron masses, at the polar phonons' energy from each band edge, and α is the Fröhlich coupling. The model leaves out short-range forces, which can trap a carrier whatever its α.", "The remaining notes are on the crystal's structure and ground state.", "The gap in r²SCAN is typically 20 to 30% too narrow, by our tests."], "values": {"electron_frohlich_coupling": 1.5, "electron_polaron_binding_meV": 61, "electron_polaron_mass_m_e": 0.57, "hole_frohlich_coupling": 1.87, "hole_polaron_binding_meV": 76, "hole_polaron_mass_m_e": 1.1, "mean_longitudinal_polar_phonon_meV": 40}, "structure": {"cell": {"a": 4.083, "c": 10.008}, "sites": [["Ca", "1a", 0, 0, 0], ["Ca", "2d", "1/3", "2/3", 0.3255], ["Se", "1b", 0, 0, 0.5], ["S", "2d", "1/3", "2/3", 0.8372]], "relaxed_in": "r²SCAN", "starting_structure": "a calculated one from the Open Quantum Materials Database"}, "ground_state": {"method": "r²SCAN", "program": "dft", "energy_above_hull_meV_per_atom": 7, "magnetic_order": "none"}, "notes_on_the_results": {"notes": ["ε∞ is 4.77 and ε₀ is 11.0, and 1/ε∞ − 1/ε₀, as a mean over directions, is 0.119. The longitudinal polar modes that screen most lie at about 41 meV.", "Electrons, at M: the conductivity mass is 0.42, and α uses ⟨√m⟩² = 0.46. Summed over the polar modes, α is 1.50, and with a mean phonon of 40 meV the length √(ħ/2mω) is 14.4 Å. The polaron is bound by 60.5 meV, and its mass is 0.57. With the band's anisotropy, the coupling is taken to add to the polaron's mass as α = 1.69 would in a round band. By direction and band, the masses run from about 0.31 to 1.4 or more, so one mass stands for them only roughly.", "Holes, at Γ: the conductivity mass is 0.75, and α uses ⟨√m⟩² = 0.72, over 2 bands. Summed over the polar modes, α is 1.87, and with a mean phonon of 40 meV the length √(ħ/2mω) is 11.5 Å. The polaron is bound by 76.0 meV, and its mass is 1.1. The bands' mixing, which is left out, would make the polaron heavier. By direction and band, the masses run from about 0.26 to 1.5 or more, so one mass stands for them only roughly."]}, "run_times": {"this_property": ["r²SCAN DFPT Γ-point phonons, permittivity and Born charges with their ground state (6 atoms, 72 k-points, further k-points of its own for the field's response): 41 s on 4 vCPUs (Intel Xeon).", "r²SCAN single point with band energies, 2 runs (6 atoms, 72 k-points): 12 s (bands at 56 k-points) and 18 s (bands at 98 k-points) on 4 vCPUs (Intel Xeon).", "Together these used 4.7 vCPU-minutes."]}}